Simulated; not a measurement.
{"formula": "Ca2PaS4", "space_group": "Pbam", "property": "refractive index and optical absorption", "method": {"name": "r²SCAN by independent particles, moved to HSE06's gap, without excitons, local fields, phonons or spin–orbit coupling", "program": "dft", "known_error": "We have no test on magnets, and in our tests on 54 other crystals with direct gaps over 1.2 eV, it missed the refractive index measured below the gap by 3% on average."}, "notes": ["Spin–orbit coupling, which is left out, splits a partly filled f shell, and may change the gap and this spectrum markedly.", "The onsets share the error of HSE06's gap. We have no test on such magnets, and in our tests on four magnetic dioxides of actinides HSE06 missed the measured gap by 0.3 eV on average.", "The remaining notes are on the crystal's structure and ground state.", "Few compounds of Pa have been made, so a missing competing phase is likelier than usual.", "A partly filled 5f shell has several states in r²SCAN, and a calculation can end in one that is up to 0.1 eV per atom above the lowest, with another gap and another ranking of the magnetic orders.", "r²SCAN puts the filled 5f levels of protactinium too high and the empty ones too low, so the real gap may be much wider than r²SCAN's.", "With spin–orbit coupling a gap in r²SCAN is usually too narrow, so it needn't be nearer the real one than the gap without.", "r²SCAN can choose the wrong magnetic order, or give one to a crystal that really has none."], "caution": "Some of these results are doubtful; see the notes after them.", "structure": {"cell": {"a": 7.059, "b": 12.04, "c": 4.107}, "sites": [["Ca", "4g", 0.0848, 0.3159, 0], ["Pa", "2b", 0, 0, 0.5], ["S", "4g", 0.2502, 0.0425, 0], ["S", "4h", 0.1353, 0.7896, 0.5]], "relaxed_in": "r²SCAN", "starting_structure": "a calculated one from the Alexandria database"}, "values": {"refractive_index_at_long_wavelengths": 2.23, "electronic_permittivity": 4.96, "refractive_index_at_589_nm": 2.35, "refractive_index_at_589_nm_by_polarisation": {"along a": 2.32, "along b": 2.37, "along c": 2.35}, "birefringence_at_long_wavelengths": 0.031, "birefringence_at_589_nm": 0.047, "abbe_number": null, "onset_of_direct_absorption_at_1_per_μm_eV": 2.25, "onset_above_band_gap_eV": 0.15, "onset_of_direct_absorption_at_10_per_μm_eV": 4.8, "direct_absorption_at_589_nm_per_μm": 0.0074, "efficiency_of_an_ideal_solar_cell_0.5_μm_thick_by_direct_absorption_percent": 14.4}, "ground_state": {"method": "r²SCAN", "program": "dft", "energy_above_hull_meV_per_atom": 40, "magnetic_order": "antiferromagnetic"}, "notes_on_the_results": {"notes": ["Every transition is moved up by 1.36 eV, which makes the least direct gap 2.10 eV, as in HSE06. That is also its band gap.", "The transition across r²SCAN's least direct gap is forbidden or nearly so: its Kane energy 2|p|²/m is under 0.01 eV. No transition at that point up to 3.0 eV higher has a mean Kane energy of 1 eV.", "Some polarisation reaches 1 per μm at 2.22 eV, and at 2.33 eV all of them do, a spread of 0.11 eV. By axis, it is first reached at 2.33 eV along a, 2.22 eV along b and 2.30 eV along c.", "Up to 9 eV, the mean ε₂, smoothed by 0.1 eV, has peaks of 0.45 at 3.2 eV, 7.2 at 6.1 eV and 6.8 at 8.1 eV.", "Light of 589 nm lies above the direct gap, so the index there is the real part of a complex one, which we haven't tested and which can change fast with the wavelength. The mean index rises by 0.0659 from 656 to 486 nm, for an Abbe number of 20.5, which doesn't count, since the crystal absorbs at or near those wavelengths.", "Sunlight (AM1.5G) offers 12.4 mA/cm² above the band gap of 2.10 eV, of which a film 500 nm thick on a mirror, with no reflection at its front, absorbs 8.7. With only the radiative loss of a perfect absorber with that gap, a film's efficiency would be 14.4%. That is as uncertain as the absorption near the edge.", "The shift exceeds the gap that it corrects, so the strength of the absorption near the edge is uncertain. Where that absorption is strong, the index is uncertain too, even at long wavelengths. In a magnet one shift for all transitions is crude, and those within an ion's own shell, which colour many such crystals, are missing. With Pa, spin–orbit coupling could lower the edge by anything from almost nothing to about 1.2 eV, and no value from this spectrum is corrected for that. If p, d or f levels of Pa form a band edge, spin–orbit coupling mixes them, which can brighten a weak or forbidden transition, though not one that parity forbids, and can shrink the spread between polarisations. r²SCAN misplaces the f levels of Pa, so the transitions from or to them are unreliable.", "The remaining notes are on the crystal's structure and ground state.", "The ground state's moments on protactinium are the spins alone, without the orbital moments that spin–orbit coupling brings. The real moments on protactinium, and their order, may be quite different, or they may vanish."]}, "run_times": {"this_property": ["HSE06 single point with band energies, 2 runs (28 atoms, 12 k-points, bands at 6 k-points, spin-polarised): 6.6 to 8.3 min each on 32 vCPUs (Intel Xeon).", "PBEsol+U single point, 2 runs (28 atoms, 4 k-points, spin-polarised): 29 s to 4.6 min each on 4 vCPUs (Intel Xeon).", "PBEsol+U search for the lowest filling of the orbitals (28 atoms, 4 k-points, spin-polarised, light settings): 4.2 min on 4 vCPUs (Intel Xeon).", "r²SCAN single point with independent-particle optics, 2 runs (28 atoms, 72 k-points, spin-polarised): 1.7 min (1 k-point for the optics, 130 empty bands) and 58 min (215 empty bands, k·p interpolation between the k-points) on 16 vCPUs (Intel Xeon).", "Together these used 24 vCPU-hours."]}}